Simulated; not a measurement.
{"formula": "Fe3PtAs8", "space_group": "P2/m", "property": "magnetic moments under pressure", "method": {"name": "r²SCAN, from cells of slightly less and more volume with the shape and atoms relaxed, at 0 K", "program": "dft", "known_error": "In our tests of r²SCAN on three strongly magnetic metals, the net moment's fall with pressure was within 12% of the measured one in two of them, but three times too small in YFe₂, and in 29 crystals whose d ln m/d ln V was 1 or more, another meta-GGA found no magnetic order in half, and typically differed by a factor of two in the rest."}, "notes": ["The values leave out spin–orbit coupling.", "The remaining notes are on the crystal's structure and ground state.", "r²SCAN puts the magnetic metals Cr, Fe and Co too low in energy beside many of their compounds, so one that has been made can seem unstable, most of all where that element is among its competing phases.", "r²SCAN can give a metal moments that are too large, or that the real one lacks, and can choose the wrong order."], "values": {"log_moment_slope_with_log_volume": 3.55, "hydrostatic_bulk_modulus_GPa": 94.5}, "structure": {"cell": {"a": 5.159, "b": 3.187, "c": 12.006, "beta": 89.83}, "sites": [["Fe", "1a", 0, 0, 0], ["Fe", "2n", 0.4964, 0.5, 0.7518], ["Pt", "1c", 0, 0, 0.5], ["As", "2m", 0.1867, 0, 0.6926], ["As", "2m", 0.1948, 0, 0.1826], ["As", "2n", 0.3158, 0.5, 0.9321], ["As", "2n", 0.333, 0.5, 0.4271]], "relaxed_in": "r²SCAN", "starting_structure": "a guess, made by putting other elements into a structure that a learned potential had relaxed, and scaling its cell"}, "ground_state": {"method": "r²SCAN", "program": "dft", "energy_above_hull_meV_per_atom": 37, "magnetic_order": "ferrimagnetic", "kind_of_order_is_decided_in_this_method": false}, "notes_on_the_results": {"notes": ["With 2% less and more volume (steps of 0.02 in ln V), and the shape and atoms relaxed, in the same magnetic order, the pressure changes by +1.93 and −1.84 GPa, which is a bulk modulus of 94.5 GPa. Each 1% of volume changes a by −0.03%, b by 0.86% and c by 0.18%, and the angles too.", "The integral of the spin density's size, which is 0.38 μB per atom, changes by −6.97% when squeezed and by +7.22% when stretched, so d ln m/d ln V is 3.55. The net moment changes by −0.074 and +0.020 μB per formula unit."]}, "run_times": {"this_property": ["r²SCAN relaxation in a fixed cell, 9 runs (12 atoms, 420 k-points, spin-polarised): from 19 s (1 step) to 2.5 min (5 steps) on 16 vCPUs, summing to 16 min."]}}